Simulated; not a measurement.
{"formula": "PtCu2Ga2", "space_group": "C2/m", "property": "orbital make-up of the electronic states", "method": {"name": "r²SCAN, with Löwdin's projections of the states", "program": "our DFT code", "known_error": "In our tests on 61 crystals, our DFT code and VASP agreed within 0.05 eV on a centre and 1 point on a share nine times in ten, but another choice of orbitals often changes a share by 10 to 60% of itself, and typically moves a centre by 0.1 eV, or by 0.3 for an early metal's d and 0.7 for a metal's p."}, "notes": ["Our DFT code projects the states on free atoms' orbitals, made orthogonal by Löwdin's method, and our own script averages over energy, so counts and shares are approximate.", "A shell's centre is the mean energy of the middle 80% of its filled states, over all its element's atoms, and its marks are the means around their 10% and 90% points. Its count includes its share of the bonds, so a formally empty shell has one too.", "Energies are from the Fermi level, and states are counted down to −12 eV, or −17 for Ga 4s and Ga 4p. A shell may have gaps between its marks, so its centre is a mean and needn't be a level. Weight in a distant band can pull a mark far out, and the centre too.", "Densities of states are of both spins, and are converged to about 5%, except beside narrow peaks and in dips. Those at the Fermi level are averaged over about 0.1 eV, so beside a steep edge they take in its tail.", "The rest of the states lies in shells that aren't named, such as most elements' outer s, or in no orbital, as between the atoms. Most metals' empty p shells aren't projected on, so their neighbours' counts and shares take in part of that weight.", "These states are calculated without spin–orbit coupling, which would split Pt 5d."], "values": {"filled_shells": {"Pt 5d": {"electrons_per_atom": 9.0, "centre_eV": -3.97, "lower_mark_eV": -6.0, "upper_mark_eV": -1.9}, "Cu 3d": {"electrons_per_atom": 9.7, "centre_eV": -3.39, "lower_mark_eV": -4.8, "upper_mark_eV": -2.2}, "Ga 4s": {"electrons_per_atom": 1.2, "centre_eV": -7.36, "lower_mark_eV": -10.6, "upper_mark_eV": -1.7}, "Ga 4p": {"electrons_per_atom": 2.4, "centre_eV": -4.56, "lower_mark_eV": -8.9, "upper_mark_eV": -0.8}}, "states_at_the_fermi_level_per_eV_per_atom": 0.26, "mean_states_per_eV_per_atom_in_ranges_from_the_fermi_level": {"−1.5 to 0 eV": 0.3, "−0.3 to 0 eV": 0.26, "0 to 0.3 eV": 0.26, "0 to 1.5 eV": 0.26}, "shares_at_the_fermi_level_percent": {"Ga 4p": 48, "Pt 5d": 14, "Cu 3d": 14, "Ga 4s": 8, "the rest": 16}, "states_at_the_fermi_level_per_eV_per_atom_of_its_element": {"Pt 5d": 0.19, "Cu 3d": 0.093, "Ga 4s": 0.054, "Ga 4p": 0.32}}, "structure": {"cell": {"a": 8.192, "b": 3.591, "c": 6.21, "beta": 132.27}, "sites": [["Pt", "2a", 0, 0, 0], ["Cu", "4i", 0.1942, 0, 0.5889], ["Ga", "4i", 0.4124, 0, 0.2183]], "relaxed_in": "r²SCAN", "starting_structure": "a calculated one from the Alexandria database"}, "ground_state": {"method": "r²SCAN", "program": "our DFT code", "energy_above_hull_meV_per_atom": 71, "magnetic_order": "none"}, "notes_on_the_results": {"notes": ["Within 1.5 eV of the Fermi level the density of states, per eV and atom and averaged over about 0.1 eV, is highest (0.47) at the lower end of that range. Within 1.5 eV of the Fermi level it is lowest (0.21) at +0.85 eV."]}, "run_times": {"this_property": ["Our DFT code, r²SCAN single point with density of states (5 atoms, 12×12×12 k-mesh, 21×21×21 k-mesh for the density of states): 42 s on 16 vCPUs (AMD EPYC)."]}}